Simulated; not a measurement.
{"formula": "PdIn", "space_group": "Pm-3m", "property": "sound speeds, the Debye temperature, and rough estimates of the thermal conductivity", "method": {"name": "Christoffel's equation for sound, starting from the crystal as relaxed in revTPSS", "program": "VASP 6.6.1", "run_in": "revTPSS", "by_quantity": ["Debye temperature, longitudinal speed of sound, transverse speed of sound: revTPSS, from the elastic constants"], "in_general": "The elastic constants, from strained cells in the ground state's own method, give the speeds and the Debye temperature. Cahill's model gives the conductivity of a glass, and Slack's formula a rough one for the crystal, with no scattering calculated and the anharmonicity guessed from Poisson's ratio. In our test on 51 measured crystals, with r²SCAN's elastic constants, Slack's was typically off by a factor of 2.6, either way. The ground state's own program gives the stresses. Our own scripts fit the elastic constants to them, and apply the published formulas."}, "structure": {"cell": {"a": 3.241}, "sites": [["Pd", "1a", 0, 0, 0], ["In", "1b", 0.5, 0.5, 0.5]], "relaxed_in": "revTPSS", "starting_structure": "a calculated one from the Materials Project"}, "values": {"longitudinal_sound_speed_of_a_polycrystal_in_km/s": 4.28, "shear_sound_speed_of_a_polycrystal_in_km/s": 1.91, "Debye_mean_of_the_sound_speeds_in_km/s": 2.1, "highest_sound_speed_in_any_direction_in_km/s": 4.68, "lowest_sound_speed_in_any_direction_in_km/s": 1.25, "acoustic_impedance_of_a_polycrystal_in_MRayl": 46.2, "Debye_temperature_from_the_elastic_constants_in_K": 243, "least_lattice_thermal_conductivity_at_300_K_by_Cahill's_model_in_W/(m_K)": 0.64, "lattice_thermal_conductivity_at_300_K_by_Slack's_formula_in_W/(m_K)": null}, "notes_on_the_results": {"notes": ["Sound, from the elastic constants by VASP's revTPSS: in a polycrystal 4.28 km/s lengthwise and 1.91 in shear, from a bulk modulus of 145 GPa, a shear modulus of 39.3 GPa and a density of 10.80 g/cm³. Its acoustic impedance is 46.2 MRayl.", "The three waves' speeds in km/s are 3.94, 2.52 and 2.52 along a. Over all directions they range from 1.25 to 4.68.", "Debye temperature: 243 K, from a mean speed of 2.10 km/s, which is over the single crystal's directions and weights the slowest waves most.", "Cahill's model gives 0.64 W/(m K) at 300 K for the conductivity that its lattice would have as a glass, which is roughly the least that it could have.", "In revTPSS it is a metal, whose electrons carry and scatter heat, so Slack's estimate is left out."]}, "run_times": {"this_calculation": ["The learned potential PET-OMat, finite-difference Hessian to precondition DFT's relaxation, 2 runs (2 atoms): 1 s each on 4 vCPUs (AMD EPYC).", "VASP, revTPSS relaxation in a fixed cell for the elastic constants, 2 runs (2 atoms, 25×25×25 k-mesh, 1 step): 4.8 to 5.8 min each on 16 vCPUs (AMD EPYC).", "Together these used 2.8 vCPU-hours."]}}